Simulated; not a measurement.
{"formula": "PtSbSe", "space_group": "P3m1", "property": "Bader charges", "method": {"name": "r²SCAN, with Bader's analysis of the density", "program": "our DFT code", "known_error": "In our tests on over 100 crystals, our DFT code's and VASP's mean charges of an element differed by 0.01 e in the median, and by about 0.3 e at most, in perchlorates, where our DFT code's match a calculation with all the electrons."}, "notes": ["A Bader charge is not an oxidation state: in a salt it's usually smaller, and in an alloy it also counts how the atoms share the space.", "Our own script averages the atoms' charges, and gives any maximum of the density on a bond between two like atoms of a non-metal or metalloid to those atoms.", "Electrons between the atoms, as in an electride, count as an atom's unless the density has a maximum there.", "The values leave out spin–orbit coupling."], "caution": "The crystal's structure or ground state is in some doubt; see the notes after the results.", "values": {"mean_charges_e": {"Pt": -0.47, "Sb": 0.8, "Se": -0.33}, "mean_basin_volumes_Å3": {"Pt": 21.0, "Sb": 22.3, "Se": 22.8}}, "structure": {"cell": {"a": 3.916, "c": 4.981}, "sites": [["Pt", "1a", 0, 0, 0], ["Sb", "1b", "1/3", "2/3", 0.2707], ["Se", "1c", "2/3", "1/3", 0.7356]], "relaxed_in": "r²SCAN", "starting_structure": "a calculated one from the Alexandria database"}, "ground_state": {"method": "r²SCAN", "program": "our DFT code", "energy_above_hull_meV_per_atom": 104, "magnetic_order": "none"}, "notes_on_the_results": {"notes": ["The remaining notes are on the crystal's structure and ground state.", "Another structure of this formula, one from the Materials Project in space group P2_13, lies 82 meV per atom below the crystal."]}, "run_times": {"this_property": ["Our DFT code, r²SCAN single point with Bader charges (3 atoms, 3,757 k-points): 41 s on 4 vCPUs (Intel Xeon)."]}}